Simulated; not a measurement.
{"material": "amorphous SiO₂/largely crystalline HfO₂ with an oxide layer of 75% Po and 25% Lu", "family": "dipole layers between amorphous silica and largely crystalline hafnia", "design": {"dopant": "Lu", "codopant": "Po", "share": 75}, "added_cations_1e14_per_cm2": {"Lu": 1.81, "Po": 5.44}, "method": "Learned potentials made this structure. NEP89 quenched the two films, and PET-MAD relaxed them, and then, with every mass set to 25 u, melted the middle of the stack at 5000 K, held it at 3200 K for 4.5 ps, cooled it to 1400 K in 9 ps and then to 100 K, and relaxed it. r²SCAN at 500 eV (PAW, Γ point, dipole correction) then relaxed it for up to 12 steps, towards 0.12 eV/Å. Atoms tagged 0 stayed where the potentials put them, and those tagged 2 moved as one body. The undoped stacks' and crystalline oxides' values were calculated beforehand in the DFT code, with the same PAW files. A threshold shift is the vacuum step of a blank, which is the same stack with a layer of HfO₂, less this stack's.", "check_against_measurements": "This method missed its check: for six elements, differences between mean shifts were 0.32 V off, where 0.25 was allowed and predicting no change gives 0.44. That supports a large change's direction, and not its size. The other quantities are unchecked. No measured shift was compared for Lu. No measured shift was compared for Po.", "limits": "There is no silicon channel, gate metal or fixed charge, and the layer was put at the interface by hand. The potentials have no explicit long-range electrostatics. PET-MAD's energies favour large dipoles more than r²SCAN's do, so it probably exaggerates differences between layers. The slab's free faces can set its gap. The melt's height is fixed by an assumed volume for each oxide, which the added thickness mostly repeats.", "note": "This is one small glass. Its step scatters from glass to glass by 0.6 to 1.2 V, depending on the layer, so only the mean of many is a prediction. A state's shares are as the DFT code divides it among the atoms, and another division would give other shares.", "zero_of_the_shifts": "The blank only adds HfO₂ to HfO₂, which should shift nothing, yet its vacuum step lies 0.26 ± 0.05 V from that of the stack with no layer, for an unknown cause. So the zero of these shifts is unsure by about that much, and those from the blank were mostly more negative than the measured ones.", "threshold_shift_of_all_cells_V": {"mean": -0.796, "standard_error": 0.071, "cells": 125, "mean_from_the_stack_with_no_layer": -0.527}, "r2SCAN": {"vacuum_step_hafnia_less_silica_eV": -0.597, "slab_gap_eV": 3.281, "highest_filled_state_shares": {"O": 0.96, "Si": 0.0, "Hf": 0.04, "Po": 0.0, "Lu": 0.0}, "lowest_empty_state_shares": {"O": 0.46, "Si": 0.02, "Hf": 0.02, "Po": 0.5, "Lu": 0.01}, "threshold_shift_V": -0.372, "largest_force_left_eV_per_angstrom": 0.12, "dopants": {"Lu": {"effective_coordination_number": 5.11, "oxygen_bond_angstrom": 2.194, "share_of_its_oxygens_on_Si": 0.64, "share_of_its_oxygens_on_Hf": 0.18}, "Po": {"effective_coordination_number": 3.46, "oxygen_bond_angstrom": 2.062, "share_of_its_oxygens_on_Si": 0.43, "share_of_its_oxygens_on_Hf": 0.43}}, "Si_O_Si_bridges": 39, "oxygens_on_one_Si": 18, "O_O_bonds": 0}, "structure_from_the_learned_potentials": {"cell_angstrom": [10.5, 10.5, 30.0], "elements": "O O O Si O O Si O O Si Si Si O O Si Si O Si O Si O Si Si Si O O Si O Si O O O Si Si O O Si O O Si O O Si O O O O O O O O O O Si O Si Si O O Si O O O O O O O O Si O O O O Hf Hf O O O O O O O O Hf Hf O O Hf O O O Hf O O O O Hf Hf O O O O Hf O Hf O O O Hf O Hf Hf O O O O O Hf Hf Hf O O O Hf Hf O O Hf O Hf O O O Hf O Hf O O O O Hf O Hf O O O O O Po Lu Lu O O O O O Po Po O O Po Po O O Po O O", "tags": "01101111001111000100001000001101110101111011110100001100111001111000101021211221222121121211111111222211122221221211122112212211122222112112221111111111111111111111111", "positions_angstrom": [[9.99, 1.163, 5.624], [8.114, 1.927, 12.307], [2.55, 10.411, 18.564], [6.334, 0.602, 7.413], [9.931, 8.034, 9.606], [9.897, 3.865, 12.075], [8.028, 2.763, 16.434], [10.433, 5.836, 16.757], [8.33, 4.993, 8.116], [7.31, 4.896, 9.38], [0.601, 1.558, 9.363], [5.469, 9.69, 9.464], [8.341, 8.448, 11.662], [4.414, 9.416, 13.482], [10.016, 8.405, 8.004], [2.273, 7.023, 7.234], [2.165, 5.665, 6.336], [8.836, 5.766, 16.976], [5.89, 4.426, 8.7], [10.462, 2.546, 6.413], [2.137, 4.033, 8.405], [7.879, 7.685, 6.19], [4.205, 6.143, 11.95], [8.198, 4.75, 6.499], [9.816, 9.944, 7.503], [5.176, 10.099, 6.861], [4.969, 8.501, 7.083], [7.59, 0.715, 6.395], [8.235, 1.096, 13.708], [9.836, 6.47, 11.651], [8.616, 7.689, 7.628], [4.933, 0.493, 18.534], [0.297, 5.216, 11.966], [8.87, 7.3, 10.634], [2.608, 6.528, 8.759], [7.854, 3.702, 10.366], [9.007, 10.452, 6.178], [4.07, 0.127, 9.372], [3.779, 5.24, 10.626], [8.925, 2.85, 11.255], [5.748, 9.501, 10.98], [3.49, 7.952, 6.639], [3.074, 8.956, 12.65], [3.962, 5.157, 13.267], [1.074, 5.498, 13.367], [7.156, 10.394, 13.752], [8.546, 9.016, 5.427], [6.648, 2.28, 17.101], [6.987, 0.029, 8.778], [0.841, 7.789, 7.283], [8.214, 6.169, 5.656], [1.482, 3.083, 6.052], [7.641, 6.346, 10.098], [3.616, 0.623, 17.54], [6.249, 7.796, 6.345], [5.566, 3.624, 7.301], [2.473, 5.159, 9.618], [8.179, 7.053, 16.13], [9.886, 1.828, 10.408], [2.477, 4.132, 6.82], [10.492, 2.224, 7.995], [2.069, 1.919, 10.133], [2.583, 9.977, 11.46], [1.207, 10.487, 9.226], [3.226, 7.472, 12.0], [5.664, 2.043, 7.614], [4.088, 3.887, 6.673], [4.992, 8.235, 8.672], [2.618, 0.339, 10.075], [6.736, 4.058, 6.252], [1.229, 5.026, 10.644], [9.41, 3.754, 6.069], [3.469, 0.365, 22.56], [8.903, 0.216, 20.444], [2.057, 5.621, 23.044], [2.561, 4.414, 18.652], [4.796, 9.28, 20.501], [8.678, 2.123, 24.524], [8.68, 9.119, 24.525], [2.285, 5.5, 20.966], [0.942, 0.372, 22.759], [6.193, 3.873, 22.76], [0.62, 9.122, 24.571], [6.294, 5.413, 19.158], [9.973, 0.371, 24.152], [7.528, 3.742, 19.116], [10.069, 5.661, 20.808], [2.058, 9.121, 23.045], [4.795, 5.477, 20.619], [8.678, 5.623, 24.527], [7.508, 9.049, 20.878], [8.948, 3.951, 20.496], [7.578, 2.079, 20.983], [2.46, 4.884, 15.746], [10.294, 0.102, 18.782], [5.019, 3.754, 18.786], [3.931, 7.363, 20.481], [6.366, 2.113, 19.222], [8.721, 7.366, 22.567], [3.428, 9.119, 24.518], [8.721, 0.367, 22.568], [0.619, 2.122, 24.572], [1.051, 8.985, 19.215], [5.688, 7.337, 19.295], [1.072, 5.696, 19.357], [6.194, 0.374, 22.759], [3.468, 3.869, 22.561], [0.94, 3.871, 22.756], [4.721, 7.371, 24.146], [2.254, 9.267, 20.907], [7.309, 9.122, 23.052], [2.056, 2.122, 23.044], [10.088, 9.053, 20.722], [5.867, 2.122, 24.573], [3.712, 0.074, 16.027], [10.351, 4.089, 18.916], [9.954, 2.069, 20.291], [4.721, 0.37, 24.145], [9.973, 3.871, 24.15], [3.814, 4.029, 17.088], [2.304, 2.12, 20.81], [0.943, 7.371, 22.758], [6.194, 7.373, 22.761], [3.598, 3.794, 20.421], [4.721, 3.871, 24.145], [5.868, 5.621, 24.573], [7.508, 5.668, 20.898], [6.285, 9.256, 19.023], [3.184, 2.161, 17.498], [7.308, 2.123, 23.051], [3.426, 2.12, 24.515], [3.428, 5.623, 24.516], [0.621, 5.62, 24.571], [9.973, 7.371, 24.15], [4.258, 3.114, 15.22], [8.878, 7.355, 20.308], [3.47, 7.367, 22.56], [4.837, 2.058, 20.627], [9.361, 2.101, 17.145], [8.718, 3.87, 22.568], [7.308, 5.622, 23.053], [5.868, 9.124, 24.572], [3.568, 0.423, 20.473], [8.254, 8.593, 18.525], [3.297, 1.585, 13.302], [3.122, 7.562, 16.098], [9.854, 8.077, 14.409], [5.197, 5.664, 17.166], [5.06, 7.325, 15.917], [1.182, 6.93, 15.413], [6.44, 8.629, 12.607], [2.51, 7.358, 19.093], [8.05, 2.169, 14.903], [7.468, 0.445, 19.028], [0.444, 8.628, 16.88], [5.777, 8.819, 17.054], [2.638, 3.803, 13.969], [0.44, 2.115, 18.465], [8.235, 6.034, 18.488], [8.177, 4.396, 16.375], [4.754, 1.012, 14.486], [8.973, 8.94, 16.568], [10.48, 7.32, 19.025], [5.677, 6.69, 12.198], [10.35, 9.198, 12.856], [1.799, 8.827, 13.686], [9.754, 0.43, 13.823]]}, "structure_after_r2SCAN": {"cell_angstrom": [10.5, 10.5, 30.0], "elements": "O O O Si O O Si O O Si Si Si O O Si Si O Si O Si O Si Si Si O O Si O Si O O O Si Si O O Si O O Si O O Si O O O O O O O O O O Si O Si Si O O Si O O O O O O O O Si O O O O Hf Hf O O O O O O O O Hf Hf O O Hf O O O Hf O O O O Hf Hf O O O O Hf O Hf O O O Hf O Hf Hf O O O O O Hf Hf Hf O O O Hf Hf O O Hf O Hf O O O Hf O Hf O O O O Hf O Hf O O O O O Po Lu Lu O O O O O Po Po O O Po Po O O Po O O", "tags": "01101111001111000100001000001101110101111011110100001100111001111000101021211221222121121211111111222211122221221211122112212211122222112112221111111111111111111111111", "positions_angstrom": [[9.99, 1.163, 5.624], [7.998, 1.75, 12.12], [1.95, 10.003, 18.252], [6.334, 0.602, 7.413], [9.914, 8.023, 9.604], [9.875, 3.685, 11.991], [7.541, 2.46, 16.214], [10.021, 5.422, 16.71], [8.33, 4.993, 8.116], [7.31, 4.896, 9.38], [0.592, 1.485, 9.323], [5.472, 9.696, 9.449], [8.275, 8.404, 11.592], [4.284, 9.171, 13.365], [10.016, 8.405, 8.004], [2.273, 7.023, 7.234], [2.165, 5.665, 6.336], [8.388, 5.428, 16.792], [5.89, 4.426, 8.7], [10.462, 2.546, 6.413], [2.137, 4.033, 8.405], [7.879, 7.685, 6.19], [4.082, 5.968, 11.944], [8.198, 4.75, 6.499], [9.816, 9.944, 7.503], [5.176, 10.099, 6.861], [4.969, 8.501, 7.083], [7.59, 0.715, 6.395], [8.028, 0.939, 13.537], [9.664, 6.313, 11.529], [8.616, 7.689, 7.628], [4.355, 0.071, 18.2], [0.161, 5.108, 11.864], [8.795, 7.268, 10.564], [2.608, 6.528, 8.759], [7.859, 3.68, 10.325], [9.007, 10.452, 6.178], [4.097, 0.16, 9.34], [3.724, 5.097, 10.594], [8.869, 2.708, 11.16], [5.721, 9.46, 10.958], [3.49, 7.952, 6.639], [2.928, 8.782, 12.522], [3.784, 4.963, 13.232], [0.884, 5.391, 13.272], [6.984, 10.216, 13.628], [8.546, 9.016, 5.427], [6.118, 1.927, 16.771], [6.987, 0.029, 8.778], [0.841, 7.789, 7.283], [8.214, 6.169, 5.656], [1.482, 3.083, 6.052], [7.522, 6.376, 10.039], [3.027, 0.217, 17.24], [6.249, 7.796, 6.345], [5.566, 3.624, 7.301], [2.428, 5.145, 9.597], [7.911, 6.738, 15.868], [9.833, 1.676, 10.331], [2.477, 4.132, 6.82], [10.492, 2.224, 7.995], [2.021, 1.841, 10.162], [2.559, 9.764, 11.27], [1.246, 10.454, 9.09], [3.068, 7.263, 11.955], [5.664, 2.043, 7.614], [4.088, 3.887, 6.673], [4.992, 8.235, 8.672], [2.618, 0.278, 10.008], [6.736, 4.058, 6.252], [1.16, 4.998, 10.588], [9.41, 3.754, 6.069], [2.792, -0.091, 22.259], [8.262, -0.25, 20.147], [1.379, 5.166, 22.744], [1.954, 3.978, 18.363], [4.181, 8.867, 20.167], [8.0, 1.667, 24.223], [8.002, 8.663, 24.224], [1.633, 5.046, 20.656], [0.264, -0.084, 22.458], [5.515, 3.418, 22.459], [-0.058, 8.667, 24.27], [5.69, 5.009, 18.898], [9.296, -0.084, 23.85], [6.945, 3.324, 18.802], [9.433, 5.208, 20.518], [1.38, 8.666, 22.744], [4.16, 5.069, 20.329], [8.001, 5.168, 24.226], [6.859, 8.604, 20.57], [8.333, 3.492, 20.218], [6.922, 1.638, 20.667], [1.976, 4.467, 15.497], [9.665, -0.363, 18.452], [4.433, 3.337, 18.544], [3.293, 6.953, 20.183], [5.771, 1.69, 18.924], [8.043, 6.91, 22.266], [2.75, 8.664, 24.217], [8.044, -0.088, 22.267], [-0.058, 1.667, 24.271], [0.462, 8.551, 18.96], [5.036, 6.918, 18.957], [0.427, 5.252, 19.03], [5.516, -0.082, 22.458], [2.791, 3.413, 22.26], [0.263, 3.416, 22.456], [4.044, 6.916, 23.845], [1.669, 8.791, 20.612], [6.632, 8.667, 22.751], [1.378, 1.667, 22.743], [9.476, 8.647, 20.483], [5.19, 1.666, 24.272], [3.242, -0.264, 15.714], [9.767, 3.592, 18.685], [9.331, 1.581, 20.029], [4.043, -0.085, 23.844], [9.296, 3.416, 23.85], [3.282, 3.625, 16.865], [1.651, 1.676, 20.46], [0.265, 6.915, 22.457], [5.517, 6.918, 22.46], [2.961, 3.381, 20.146], [4.044, 3.416, 23.844], [5.19, 5.166, 24.272], [6.871, 5.223, 20.61], [5.674, 8.824, 18.703], [2.592, 1.755, 17.178], [6.63, 1.667, 22.75], [2.749, 1.664, 24.214], [2.75, 5.167, 24.215], [-0.057, 5.165, 24.27], [9.296, 6.915, 23.849], [3.909, 2.82, 15.026], [8.273, 6.92, 20.08], [2.793, 6.912, 22.259], [4.201, 1.616, 20.315], [8.816, 1.693, 16.908], [8.041, 3.414, 22.267], [6.631, 5.167, 22.752], [5.19, 8.668, 24.271], [2.961, 0.0, 20.191], [7.711, 8.212, 18.285], [3.174, 1.348, 13.059], [2.734, 7.17, 15.79], [9.661, 7.932, 14.206], [4.706, 5.233, 16.87], [4.642, 6.858, 15.61], [0.759, 6.542, 15.275], [6.342, 8.455, 12.543], [1.906, 6.914, 18.767], [7.648, 2.035, 14.64], [6.86, 0.019, 18.694], [0.008, 8.231, 16.733], [5.361, 8.378, 16.686], [2.431, 3.542, 13.705], [-0.125, 1.652, 18.25], [7.655, 5.673, 18.241], [7.733, 4.084, 16.163], [4.476, 0.723, 14.384], [8.562, 8.618, 16.467], [9.868, 6.918, 18.822], [5.548, 6.506, 12.224], [10.206, 9.139, 12.772], [1.635, 8.8, 13.513], [9.555, 0.322, 13.757]]}, "run_times": ["melt and quench of 2 cells with the learned potential PET-MAD, 64 runs (167 atoms): 2,198 to 5,566 s each on 4 vCPUs (AMD EPYC, Intel Xeon).", "r²SCAN relaxation, 126 runs (167 atoms): 464 to 2,508 s each on 16 vCPUs (AMD EPYC, Intel Xeon).", "HSE06 single point, 4 runs (167 atoms): 649 to 1,400 s each on 16 vCPUs (AMD EPYC, Intel Xeon)."]}